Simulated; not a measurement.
{"formula": "C17H16N2S3", "space_group": "P-1", "property": "spin–orbit splittings at the band edges", "method": {"name": "r²SCAN with spin–orbit coupling", "program": "dft", "known_error": "In our tests on 11 semiconductors with no atom heavier than tellurium, r²SCAN's split-off energies were typically 5% under the measured ones (in Carrier and Wei, arXiv:cond-mat/0403409), while its gaps are usually too narrow, and its spin splittings have had only one test against measurement (Sakano et al., arXiv:1205.3005)."}, "notes": ["The bands, and so the gap, were made self-consistent with spin–orbit coupling, with no atom moved.", "The crystal has an inversion, which with time reversal keeps every level twofold, so no band's spins are split.", "The remaining notes are on the crystal's structure and ground state.", "In a crystal of molecules, the gap in r²SCAN+rVV10 was typically 35 to 45% narrower than by G₀W₀ in our tests."], "values": {"r²SCAN_gap_without_the_coupling_eV": 3.03, "r²SCAN_gap_with_the_coupling_eV": 3.03, "valence_top_at": "Γ", "conduction_bottom_at": "Γ", "valence_spin_splitting_meV": 0, "valence_spin_splitting_coefficient_α_eV_Å": 0, "conduction_spin_splitting_meV": 0, "conduction_spin_splitting_coefficient_α_eV_Å": 0}, "structure": {"cell": {"a": 8.271, "b": 8.947, "c": 11.383, "alpha": 84.48, "beta": 89.52, "gamma": 69.27}, "sites": [["C", "2i", 0.0527, 0.1839, 0.0246], ["C", "2i", 0.0496, 0.5976, 0.8541], ["C", "2i", 0.0712, 0.254, 0.1249], ["C", "2i", 0.0856, 0.7395, 0.0545], ["C", "2i", 0.126, 0.0332, 0.7037], ["C", "2i", 0.1417, 0.1804, 0.6674], ["C", "2i", 0.1885, 0.5201, 0.9322], ["C", "2i", 0.2061, 0.5916, 0.0328], ["C", "2i", 0.2477, 0.9224, 0.7824], ["C", "2i", 0.2733, 0.3894, 0.3866], ["C", "2i", 0.2773, 0.2189, 0.7106], ["C", "2i", 0.2918, 0.6457, 0.4364], ["C", "2i", 0.3282, 0.9117, 0.4255], ["C", "2i", 0.3587, 0.5871, 0.249], ["C", "2i", 0.3796, 0.7298, 0.2621], ["C", "2i", 0.3861, 0.958, 0.8238], ["C", "2i", 0.3998, 0.1064, 0.7881], ["H", "2i", 0.0217, 0.0023, 0.6687], ["H", "2i", 0.0361, 0.5403, 0.7769], ["H", "2i", 0.0489, 0.2657, 0.6042], ["H", "2i", 0.0964, 0.7955, 0.1327], ["H", "2i", 0.1455, 0.0686, 0.0068], ["H", "2i", 0.1802, 0.193, 0.1855], ["H", "2i", 0.139, 0.4135, 0.4111], ["H", "2i", 0.2372, 0.8068, 0.8096], ["H", "2i", 0.2421, 0.0162, 0.3709], ["H", "2i", 0.2816, 0.4038, 0.9162], ["H", "2i", 0.2787, 0.9075, 0.5142], ["H", "2i", 0.2886, 0.3343, 0.6823], ["H", "2i", 0.3029, 0.3214, 0.31], ["H", "2i", 0.3577, 0.3219, 0.4614], ["H", "2i", 0.4565, 0.92, 0.4286], ["H", "2i", 0.4837, 0.8701, 0.8826], ["N", "2i", 0.3029, 0.5382, 0.3566], ["N", "2i", 0.3357, 0.766, 0.3765], ["S", "2i", 0.2326, 0.6338, 0.5769], ["S", "2i", 0.3914, 0.4837, 0.1252], ["S", "2i", 0.4219, 0.8567, 0.1521]], "relaxed_in": "r²SCAN+rVV10", "starting_structure": "a measured one from the Crystallography Open Database"}, "ground_state": {"method": "r²SCAN+rVV10", "program": "dft", "energy_above_hull_meV_per_atom": 187, "magnetic_order": "none"}, "notes_on_the_results": {"notes": ["Without the coupling, neither edge is a threefold level that lies clear of the other bands, so no split-off energy is given."]}, "run_times": {"this_property": ["r²SCAN single point, 2 runs (76 atoms): 15 s (18 k-points) and 38 s (60 k-points) on 16 vCPUs (Intel Xeon).", "r²SCAN single point with band energies, 2 runs (76 atoms, 18 k-points): 9 s (bands at 15 k-points) and 65 s (bands at 94 k-points) on 16 vCPUs.", "r²SCAN+SOC single point with band energies (76 atoms, 18 k-points, with a search for the band edges over many further k-points): 64 s on 16 vCPUs (Intel Xeon).", "Together these used 51 vCPU-minutes."]}}